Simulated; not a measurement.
{"material": "amorphous As₂₆In₁₇Se₅₇", "nominal_atomic_percent": {"As": 26.0, "In": 17.0, "Se": 57.0}, "how_its_cells_were_made": "A learned potential (a NEP) cooled 6 melts of about 100 atoms (starting temperature 1200 K) at 0.7 K/ps, under 0.3 GPa, and another, PET-MAD, annealed them. VASP, in r²SCAN+rVV10 without spin, then relaxed each glass's atoms and volume at 0 K. The melts were cooled under a load, which was chosen to bring six trial glasses near their measured densities. So fast a quench leaves more disorder than a real glass has, and the composition may really crystallise or unmix.", "cell": "Number 5 of 6. One cell's values scatter about the glass's.", "atoms_in_the_cell": {"As": 25, "In": 17, "Se": 56}, "structure": {"method": "A learned potential's quench, last relaxed in r²SCAN+rVV10 by our DFT code.", "cubic_cell_side_angstrom": 14.06, "positions_angstrom": {"As": [[10.55, 12.72, 2.6], [0.8, 2.93, 13.79], [3.35, 8.39, 3.54], [1.33, 7.1, 8.11], [2.24, 12.13, 4.44], [12.26, 5.54, 5.17], [7.74, 8.44, 6.79], [3.97, 2.19, 10.47], [9.58, 3.78, 7.87], [10.24, 10.6, 4.94], [5.17, 5.14, 4.26], [11.05, 11.6, 11.45], [4.44, 10.5, 2.58], [12.51, 2.45, 12.74], [9.66, 4.27, 3.74], [6.14, 1.3, 9.53], [3.73, 1.16, 5.47], [6.85, 1.85, 13.02], [3.03, 1.83, 3.16], [4.6, 8.43, 5.68], [1.46, 8.52, 13.24], [13.04, 14.06, 12.7], [3.86, 9.85, 9.28], [8.33, 7.02, 8.87], [4.69, 9.25, 0.38]], "In": [[5.88, 5.46, 12.0], [8.13, 11.02, 1.01], [13.77, 0.73, 2.45], [0.16, 10.07, 9.99], [8.34, 8.39, 12.5], [6.89, 13.84, 6.51], [1.53, 4.34, 5.36], [9.6, 4.95, 13.51], [8.94, 11.34, 8.36], [2.38, 5.49, 11.24], [11.07, 0.15, 5.93], [12.51, 0.17, 9.39], [6.93, 1.32, 3.37], [12.25, 7.57, 13.62], [9.3, 7.74, 2.26], [12.59, 5.5, 10.1], [13.54, 10.18, 2.73]], "Se": [[2.23, 11.58, 9.67], [4.47, 4.5, 9.84], [13.96, 3.4, 1.86], [8.04, 3.33, 2.19], [4.11, 6.11, 6.26], [11.44, 8.86, 3.79], [7.55, 6.49, 0.15], [8.51, 6.22, 4.39], [10.64, 2.6, 0.1], [3.06, 4.33, 3.17], [9.14, 13.36, 0.77], [0.74, 14.0, 4.7], [2.41, 11.76, 2.06], [2.59, 2.62, 6.95], [5.33, 7.06, 2.88], [8.85, 10.83, 10.91], [12.68, 1.56, 7.32], [7.8, 3.66, 11.67], [13.24, 8.06, 8.62], [13.94, 5.75, 12.38], [6.38, 10.49, 13.19], [10.52, 6.7, 11.63], [3.76, 5.94, 13.38], [5.94, 2.2, 5.7], [12.04, 11.51, 9.21], [9.27, 2.79, 5.72], [6.65, 10.46, 7.5], [6.98, 0.1, 11.43], [12.65, 12.26, 1.43], [5.18, 13.46, 8.42], [6.62, 7.65, 10.5], [0.92, 10.17, 4.88], [7.58, 9.6, 3.03], [10.06, 9.27, 7.07], [0.29, 6.66, 5.47], [2.99, 9.6, 7.06], [7.65, 13.05, 4.21], [4.44, 2.16, 12.79], [4.83, 1.0, 1.9], [2.95, 10.4, 13.25], [13.12, 3.4, 4.87], [11.16, 5.61, 7.62], [11.11, 0.88, 3.34], [2.41, 8.05, 10.26], [0.54, 0.21, 10.91], [1.15, 0.57, 0.19], [0.33, 8.09, 1.34], [10.15, 9.47, 0.08], [11.78, 2.98, 10.56], [11.19, 6.04, 1.45], [10.69, 13.98, 11.36], [7.48, 5.03, 7.88], [12.12, 11.83, 5.68], [0.89, 4.83, 8.93], [13.6, 9.85, 12.54], [9.18, 13.9, 7.87]]}}, "density": {"method": "The volume that VASP's r²SCAN+rVV10 gave after the learned potential's quench.", "known_error": "It was about 4% under the measured density in 32 chalcogenide glasses and films.", "g_per_cm3": 4.93}, "thermal_conductivity": {"method": "Calculated by the harmonic theory of Allen and Feldman, in r²SCAN+rVV10 without spin, by our plane-wave PAW DFT code. That relaxed the cell's atoms again at its volume, to 0.003 eV/Å, and found its force constants by perturbation theory, at 300 eV and Γ. They were interpolated to 4×4×4 wavevectors, with the long-ranged forces of the Born charges. A mode's diffusivity sums its couplings to the others by the heat flux, and we gave that sum's delta function a Gaussian's standard deviation of 0.4 meV, which is four spacings of the lower half of the modes. The modes have Bose–Einstein statistics, and the structure is frozen at every temperature. Anharmonicity, the long free paths of sound waves, any electrons' heat and a film's interfaces are left out.", "known_error": "It usually reads low, and it failed its check on changes. For about 35 chalcogenide glasses and films at room temperature, it gave a median of about 0.75 of the measured value, and 0.6 to 1.15 for eight in ten. Most bulk selenides read about 0.7, as did Ge₂Sb₂Te₅, the best-measured film, while one laboratory's films and two Te-rich glasses mostly read high. It followed the changes among bulk Ge–Ga–Se glasses, but among like tellurides it did worse than assuming none. Other temperatures are unchecked, and many such glasses soften or crystallise below 600 K.", "at_300_k_w_per_m_k": 0.163, "along_x_y_and_z_at_300_k_w_per_m_k": [0.177, 0.15, 0.163], "by_temperature_w_per_m_k": {"100 K": 0.145, "150 K": 0.155, "200 K": 0.16, "250 K": 0.162, "300 K": 0.163, "400 K": 0.164, "500 K": 0.165, "600 K": 0.165}}, "dielectric_response": {"method": "Perturbation theory in r²SCAN+rVV10 by our DFT code, on one shifted k-point, with the ions' part from the harmonic modes at Γ. One soft mode can dominate that part in a cell.", "known_error": "These weren't checked against measurements, and defect levels in a quenched cell's gap can inflate them. In 99 chalcogenide cells the electronic constant was a median 6% above that of a method in VASP, and the static one 9%.", "electronic_dielectric_constant": 8.5, "static_dielectric_constant": 16.9, "mean_born_charges_e": {"As": 1.59, "In": 3.18, "Se": -1.68}}, "run_times": ["r²SCAN+rVV10 relaxation, perturbation theory with a field and Allen–Feldman sums in our DFT code (98 atoms): 956 s on 16 vCPUs (AMD EPYC)."]}